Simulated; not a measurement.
{"formula": "MnCl2", "space_group": "R-3m", "property": "relaxed structure and ground state", "method": {"name": "B3LYP", "program": "dft", "in_general": "The crystal is relaxed with density functional theory in a plane-wave PAW code, using B3LYP, a hybrid functional that was fitted to molecules, with a fifth of exact exchange, with spin. DFT starts from a learned potential's guess (PET-MAD or PET-OMat) where that lies near the starting structure, and from the starting structure too where the guess goes far. A few collinear magnetic orders are tried wherever a moment survives, and the relaxation keeps the starting symmetry unless such an order lowers it. All this is at 0 K, for perfectly ordered crystals, without zero-point energy, spin–orbit coupling, a Hubbard U or long-range dispersion forces. Here r²SCAN relaxes each crystal first and searches its magnetic orders. B3LYP then relaxes it again on a coarser k-mesh, and its energy is corrected to the usual mesh by the change that r²SCAN shows between the two. In HSE06, where we tested it, that leaves an error of about 2 meV per atom in an insulator, and up to 20 in a metal. Where both functionals give a crystal no moments and a gap of over 0.15 eV, and r²SCAN shows that the coarser mesh displaces its structure, that is corrected in the same way."}, "caution": "Some of these results are doubtful; see the notes after them.", "structure": {"cell": {"a": 3.777, "c": 26.395}, "sites": [["Mn", "3a", 0, 0, 0], ["Cl", "6c", 0, 0, 0.2811]], "relaxed_in": "B3LYP", "starting_structure": "a calculated one from the Alexandria database", "before_relaxation": {"space_group": "R-3m", "cell": {"a": 3.71, "c": 19.604}, "sites": [["Mn", "3a", 0, 0, 0], ["Cl", "6c", 0, 0, 0.263]]}}, "values": {"volume_Å3_per_atom": 36.24, "density_g_per_cm3": 1.92, "formation_energy_eV_per_atom": -1.649, "band_gap_eV": 5.22, "least_direct_gap_eV": 5.23, "magnetic_order": "antiferromagnetic", "net_spin_moment_μB_per_formula_unit": 0.0, "largest_atomic_spin_moment_μB": 4.5}, "notes_on_the_results": {"notes": ["Relaxed MnCl₂: space group R-3m, 3 atoms in the primitive cell, 36.24 Å³ per atom, 1.92 g/cm³", "Neighbours: Mn has 6 Cl at 2.58 Å [MnCl₆ octahedron, angles 86 to 94°]. Cl has 3 Mn at 2.58 Å. The shortest Mn–Mn distance is 3.78 Å.", "The strongest bonds, judged by their lengths, form layers, and the shortest contact between those is Cl–Cl at 6.42 Å.", "Formation energy: −1.649 eV per atom, from antiferromagnetic δ-Mn (space group Im-3m, not its usual form) and Cl₂ molecules.", "Magnetism: undecided, since B3LYP can't rank its best parallel and opposed orders. The results here are for the one that is antiferromagnetic, with no net moment. Spins are opposed in 2/3 of the Mn–Mn pairs at 3.78 Å. The spins form (110) layers 1.9 Å apart, two up and two down. The moments within atomic spheres, whose radii are about 0.4 of each atom's shortest bond and so grow with it, are Mn ±4.50, Cl ±0.03 μB. r²SCAN searched the magnetic orders from 11 collinear starts, and its best with opposed spins was then relaxed in B3LYP, as were parallel spins. In B3LYP it lies 2.9 meV per Mn below them, give or take 12 on these k-meshes, which is too little to rank them. The order that can't be ranked against this one has a net moment. So that difference isn't given as the energy between orders. In r²SCAN itself, the best order with opposed spins lies 2.5 meV per Mn below parallel spins.", "r²SCAN had relaxed the crystal to 23.81 Å³ per atom.", "Band gap (B3LYP): 5.22 eV, indirect. The least direct gap is 5.23 eV. That is in the zone of the magnetic cell, which is 4 times as large as the crystal's primitive cell and folds its bands. On this structure r²SCAN's gap is 3.55 eV, and its least direct gap is 3.56 eV."], "on_the_method": {"caveats": ["Its layers, chains or molecules are all but unbound in this functional, so its volume probably depends on where the relaxation stopped."]}}, "run_times": {"this_calculation": ["The learned potential PET-OMat, first guess at the structure, which DFT may not use (3 atoms): 12 s on 4 vCPUs (AMD EPYC).", "r²SCAN single point, 18 runs (spin-polarised): from 3 s (3 atoms, 108 k-points, light settings) to 30 s (12 atoms, 12 k-points) on 4 vCPUs, summing to 2.9 min.", "r²SCAN single point (12 atoms, 90 k-points, spin-polarised): 17 s on 16 vCPUs (AMD EPYC).", "r²SCAN relaxation, 6 runs (spin-polarised): from 11 s (3 atoms, 108 k-points, 2 steps) to 1.9 min (6 atoms, 72 k-points, 12 steps) on 4 vCPUs (Intel Xeon), summing to 3.7 min.", "r²SCAN relaxation, 2 runs (spin-polarised): 27 s (6 atoms, 256 k-points, 7 steps) and 82 s (12 atoms, 128 k-points, 5 steps) on 16 vCPUs.", "B3LYP single point, 4 runs (spin-polarised): from 15 s (3 atoms, 144 k-points) to 3.5 min (12 atoms, 36 k-points) on 16 vCPUs, summing to 6.5 min.", "PBEsol+U single point, 2 runs (spin-polarised): 4 s (3 atoms, 32 k-points) and 11 s (12 atoms, 8 k-points) on 4 vCPUs (Intel Xeon).", "B3LYP relaxation, 4 runs (spin-polarised): from 16 s (3 atoms, 32 k-points, 2 steps) to 79 min (12 atoms, 36 k-points, 21 steps) on 16 vCPUs, summing to 91 min.", "r²SCAN single point with band energies, 3 runs (12 atoms, 90 k-points, spin-polarised): from 21 s (bands at 10 k-points) to 28 s (bands at 39 k-points) on 16 vCPUs (AMD EPYC), summing to 73 s.", "B3LYP single point with band energies (12 atoms, 12 k-points, bands at 3 k-points, spin-polarised): 2.1 min on 16 vCPUs (AMD EPYC).", "Together these used 28 vCPU-hours."]}}